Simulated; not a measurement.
{"formula": "Sb2S3", "space_group": "Pnma", "property": "point defect", "of": {"defect": "Cl on S's site", "site": ["S", "4c", 0.376, 0.25, 0.5608]}, "method": {"name": "HSE06 supercell at one k-point, with the atoms relaxed from where r²SCAN+rVV10 left them after a search in PBEsol, and corrected for its size, with r²SCAN+rVV10's changes of energy in a larger supercell of 120 atoms", "program": "VASP 6.6.1, with our DFT code for the band gap and the permittivities, and pydefect 0.10.1 for the correction", "known_error": "Twenty donors' levels were 0.13 eV from measured ones on average, but the eight deeper than 0.1 eV were 0.3 off and the worst 1.2; those tests had no larger supercell and no relaxation in the hybrid."}, "notes": ["Charges from +1 to −1 were calculated, in a supercell of 60 atoms whose images lie 11.2 Å apart. There, at one mean-value k-point, away from Γ, VASP relaxed 29 defect structures with PBEsol, and then, with r²SCAN+rVV10, the best at each charge that the defect held. A relaxation stops, often at its first step in the second functional, once it is predicted to gain under 4 meV more in the first or 8 meV in the second, and that gain is counted. One that runs out of steps may have up to 50 meV left. The size correction (after Kumagai and Oba) uses a static permittivity of 11 to 123 by axis. Each of three sites of S had its own search through the charges. The numbers here are for the site S3, on which the defect costs least in r²SCAN+rVV10, to within 0.05 eV, at a charge of −1.", "Only the nearest neighbours are listed, so longer bonds may be left out. An element's sites are numbered in the order in which the structure lists them.", "The remaining notes are on the crystal's structure and ground state.", "The gap in r²SCAN+rVV10 is typically 20 to 30% too narrow, by our tests."], "caution": "The crystal's structure or ground state is in some doubt; see the notes after the results.", "structure": {"cell": {"a": 11.479, "b": 3.842, "c": 11.215}, "sites": [["Sb", "4c", 0.0289, 0.25, 0.1732], ["Sb", "4c", 0.3526, 0.25, 0.965], ["S", "4c", 0.0496, 0.25, 0.6223], ["S", "4c", 0.2045, 0.25, 0.3091], ["S", "4c", 0.376, 0.25, 0.5608]], "relaxed_in": "r²SCAN+rVV10", "starting_structure": "a calculated one from the Materials Project"}, "values": {"host_band_gap_eV": 1.83, "stable_charges": [1, -1], "transition_levels": [{"charges": "+1/-1", "above_valence_band_eV": 1.46, "below_conduction_band_eV": 0.38}]}, "ground_state": {"method": "r²SCAN+rVV10", "program": "our DFT code", "energy_above_hull_meV_per_atom": 0, "magnetic_order": "none"}, "notes_on_the_results": {"notes": ["VASP then relaxed the perfect cell and three of the defect's structures in HSE06, on the same lattice but without dispersion forces. The perfect cell's atoms moved by up to 0.04 Å, which gained 0.25 eV, and the defect's structures were given the same moves beforehand. The valence-band top is the perfect cell's highest level, moved by r²SCAN's step from its k-point to the true top. The gap of 1.83 eV is HSE06's by our DFT code on r²SCAN's structure, plus the 0.01 eV by which relaxing widened it at the cell's k-point. These values leave out spin–orbit coupling, which narrows the ground state's gap by 0.05 eV.", "With r²SCAN+rVV10, VASP also relaxed the states that are stable or nearly so in a larger supercell, of 120 atoms whose images lie 16.0 Å apart, and corrected them likewise. That changed their energies by −0.04 eV at +1, −0.05 eV at 0 and −0.09 eV at −1. HSE06 wasn't run in that cell, and its energies at those charges are given the same changes.", "As the Fermi level rises through the gap, the defect's charge goes from +1 to −1. (+1/−1) lies 1.46 eV above the valence-band top and 0.38 eV below the conduction-band bottom. It takes more than one electron at once (negative U), and there the charge 0 lies 0.36 eV higher.", "Counting from the valence-band top, the study from r²SCAN+rVV10's energies, in HSE06's gap of 1.82 eV on r²SCAN's structure, has (+1/−1) at 1.41 eV.", "At a charge of +1, it has 3 Sb at 2.77 to 3.28 Å, where S had 3 Sb at 2.52 to 3.21 Å. At a charge of −1, it has 1 Sb at 2.50 Å, where S had 2 Sb at 2.52 Å, and 2 Sb atoms have moved 0.9 to 1.1 Å off their sites.", "The defect's own relaxation in HSE06 gained 0.02 eV at +1, 0.03 eV at 0 and 0.15 eV at −1.", "The following capture's numbers are only for information, and aren't settled, since one of its two states isn't counted as stable. At a charge of −1 the defect can capture a hole from the valence-band top, which frees 1.09 eV. The atoms then move, by 17.4 amu^½ Å in mass-weighted distance, and give 0.91 eV to phonons, so the emission peaks at 0.18 eV. Of that relaxation, 0.11 eV is the correction for the cell's size, mostly for the ions' polarisation beyond it. The motion and its forces are only those within the cell. By the forces that set off that motion, the phonons' mean energy is 10 meV, and so the Huang–Rhys factor is 88. That makes the band 0.23 eV wide at half its height in the cold, and 0.51 eV at 300 K. The two states' parabolas cross 0.01 eV up, which is the classical barrier to capture without light. Any error in HSE06's gap passes into these energies. This capture is at the level (0/−1), 1.09 eV above the valence-band top and 0.74 eV below the conduction-band bottom. That isn't among the levels above, since the state at a charge of 0 misses being stable by 0.36 eV where it comes nearest. In that state, with one unpaired electron and 61% of the atoms' spin on one Sb, it has 1 Sb at 2.56 Å, where S had 2 Sb at 2.52 Å, and lies 0.5 Å off the site.", "The levels on the other sites are only for information, and are from r²SCAN+rVV10's energies in the first supercell, counted from HSE06's valence-band top. On S2 it costs 0.04 eV more in mid-gap, and has (+1/−1) at 1.48 eV. On S1 it costs 0.25 eV more in mid-gap, and has (+1/−1) at 1.42 eV.", "The remaining notes are on the crystal's structure and ground state.", "The crystal's relaxation began in space group Pmn2_1 with 20 atoms in the primitive cell, and ended within 0.03 Å of the higher symmetry of space group Pnma.", "Only estimates put some other structures of this formula higher, so one may still be lower. They rest partly on a stored DFT result in ABINIT's r²SCAN, shifted by a fit to the scale of our DFT code's r²SCAN+rVV10, and partly on a structure that a learned potential relaxed, and DFT didn't."]}, "run_times": {"this_property": ["Our DFT code, r²SCAN single point, 2 runs (20 atoms): 13 s (20 k-points) and 20 s (90 k-points) on 4 vCPUs (AMD EPYC).", "Our DFT code, r²SCAN single point with band energies (20 atoms, 20 k-points, bands at 59 k-points): 11 s on 16 vCPUs (AMD EPYC).", "Our DFT code, r²SCAN single point with band energies, 5 runs (20 atoms): from 13 s (20 k-points, bands at 4 k-points) to 18 s (48 k-points, bands at 4 k-points) on 4 vCPUs (AMD EPYC), summing to 80 s.", "Our DFT code, HSE06 single point with band energies (20 atoms, 32 k-points, bands at 2 k-points): 1.9 min on 32 vCPUs (AMD EPYC).", "Our DFT code, r²SCAN DFPT Γ-point phonons, permittivity and Born charges with their ground state (20 atoms, 32 k-points, 32-point k-mesh for the density and further k-points of its own for the field's response): 2.4 min on 16 vCPUs (AMD EPYC).", "Our DFT code, r²SCAN DFPT Γ-point phonons with their ground state (20 atoms, 126 k-points): 2.1 min on 16 vCPUs (AMD EPYC).", "pydefect, finite-size charge corrections, 34 runs: 2 to 3 s each on 4 vCPUs (AMD EPYC), summing to 83 s.", "Its runs, timed or not, include those on the perfect crystal, and the semilocal search for the defect's structures."]}}